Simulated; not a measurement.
{"material": "amorphous SiO₂/largely crystalline HfO₂ with an oxide layer of 75% Sr and 25% V", "family": "dipole layers between amorphous silica and largely crystalline hafnia", "design": {"dopant": "V", "codopant": "Sr", "share": 75}, "added_cations_1e14_per_cm2": {"Sr": 5.44, "V": 1.81}, "method": "Learned potentials made this structure. NEP89 quenched the two films, and PET-MAD relaxed them, and then, with every mass set to 25 u, melted the middle of the stack at 5000 K, held it at 3200 K for 4.5 ps, cooled it to 1400 K in 9 ps and then to 100 K, and relaxed it. r²SCAN at 500 eV (PAW, Γ point, dipole correction) then relaxed it for up to 12 steps, towards 0.12 eV/Å. Atoms tagged 0 stayed where the potentials put them, and those tagged 2 moved as one body. The undoped stacks' and crystalline oxides' values were calculated beforehand in the DFT code, with the same PAW files. A threshold shift is the vacuum step of a blank, which is the same stack with a layer of HfO₂, less this stack's.", "check_against_measurements": "This method missed its check: for six elements, differences between mean shifts were 0.32 V off, where 0.25 was allowed and predicting no change gives 0.44. That supports a large change's direction, and not its size. The other quantities are unchecked. Measured with Sr alone, in other stacks: the most negative of five caps of unknown dose (Kirsch et al., Applied Physics Letters, 2008), whose shifts were 0.25 to 0.6 V in size (Sivasubramani et al., VLSI Symposium 2007). No measured shift was compared for V.", "limits": "There is no silicon channel, gate metal or fixed charge, and the layer was put at the interface by hand. The potentials have no explicit long-range electrostatics. PET-MAD's energies favour large dipoles more than r²SCAN's do, so it probably exaggerates differences between layers. The slab's free faces can set its gap. The melt's height is fixed by an assumed volume for each oxide, which the added thickness mostly repeats.", "note": "This is one small glass. Its step scatters from glass to glass by 0.6 to 1.2 V, depending on the layer, so only the mean of many is a prediction. A state's shares are as the DFT code divides it among the atoms, and another division would give other shares.", "zero_of_the_shifts": "The blank only adds HfO₂ to HfO₂, which should shift nothing, yet its vacuum step lies 0.26 ± 0.05 V from that of the stack with no layer, for an unknown cause. So the zero of these shifts is unsure by about that much, and those from the blank were mostly more negative than the measured ones.", "threshold_shift_of_all_cells_V": {"mean": -0.966, "standard_error": 0.083, "cells": 128, "mean_from_the_stack_with_no_layer": -0.702}, "r2SCAN": {"vacuum_step_hafnia_less_silica_eV": -0.031, "slab_gap_eV": 1.894, "highest_filled_state_shares": {"O": 0.95, "Si": 0.01, "Hf": 0.04, "Sr": 0.0, "V": 0.0}, "lowest_empty_state_shares": {"O": 0.23, "Si": 0.0, "Hf": 0.03, "Sr": 0.0, "V": 0.74}, "threshold_shift_V": -1.335, "largest_force_left_eV_per_angstrom": 0.093, "dopants": {"Sr": {"effective_coordination_number": 4.95, "oxygen_bond_angstrom": 2.498, "share_of_its_oxygens_on_Si": 0.59, "share_of_its_oxygens_on_Hf": 0.37}, "V": {"effective_coordination_number": 4.69, "oxygen_bond_angstrom": 1.792, "share_of_its_oxygens_on_Si": 0.0, "share_of_its_oxygens_on_Hf": 0.7}}, "Si_O_Si_bridges": 43, "oxygens_on_one_Si": 10, "O_O_bonds": 0}, "structure_from_the_learned_potentials": {"cell_angstrom": [10.5, 10.5, 29.0], "elements": "O O O O O Si Si O Si Si Si Si O O O O O O Si O O O Si O Si Si O Si Si O O O O O O Si O O O O Si O O O O Si Si Si O O O Si Si Si O O O O O O O Si O O O Si O O Si Si O O Hf O O O Hf Hf O O O O Hf O O Hf O O Hf O Hf O O O Hf O O O O O Hf Hf O O O O O O O Hf O O O O O O O Hf Hf Hf Hf O O O O O Hf O O Hf Hf O O Hf Hf O O Hf Hf O Hf Hf O O O O O O Sr V V Sr O Sr O O O Sr Sr O Sr O O", "tags": "0001110111010010110000111011001110100011000101001010110000100111100011111221121121211121112222111222211222222112111211222111222222121121121112211111111111111111111", "positions_angstrom": [[0.65, 7.372, 8.525], [7.923, 1.244, 8.753], [8.606, 9.774, 5.74], [1.839, 2.998, 14.215], [2.598, 9.953, 10.969], [8.043, 6.276, 9.85], [7.054, 9.508, 6.183], [0.279, 4.995, 14.991], [8.14, 2.853, 9.233], [5.64, 5.631, 11.683], [3.577, 5.791, 7.115], [3.367, 8.626, 11.483], [9.646, 9.429, 8.048], [1.666, 3.479, 5.188], [7.065, 6.278, 11.21], [0.365, 2.667, 7.286], [2.081, 5.384, 13.148], [6.795, 3.078, 10.156], [6.63, 6.561, 6.918], [2.725, 1.775, 6.81], [2.504, 6.864, 6.516], [7.392, 6.573, 8.363], [9.512, 2.437, 12.059], [9.825, 1.12, 12.874], [6.571, 2.814, 11.749], [6.426, 0.661, 8.491], [5.489, 0.395, 9.765], [0.961, 4.332, 13.708], [10.016, 9.482, 6.48], [9.395, 3.806, 5.416], [9.364, 2.501, 10.37], [9.049, 7.602, 10.097], [4.856, 9.241, 11.688], [0.58, 0.2, 6.297], [7.383, 10.107, 11.53], [1.262, 1.297, 7.3], [8.175, 3.65, 7.729], [7.003, 2.709, 5.489], [8.865, 4.913, 9.813], [1.344, 1.71, 10.999], [0.353, 3.848, 6.14], [1.536, 0.612, 8.728], [5.041, 6.431, 7.207], [5.585, 1.503, 12.04], [3.737, 4.37, 6.37], [3.16, 6.581, 13.563], [5.783, 1.675, 5.798], [3.136, 2.977, 5.804], [7.965, 2.848, 12.556], [4.432, 2.27, 5.071], [2.756, 8.033, 12.884], [7.929, 3.869, 6.142], [3.347, 5.794, 10.083], [1.369, 0.277, 10.312], [6.676, 9.743, 7.756], [6.801, 7.912, 6.013], [5.627, 1.62, 7.433], [6.175, 0.134, 5.357], [4.627, 6.284, 12.8], [0.434, 5.36, 6.756], [0.163, 8.031, 6.063], [10.134, 8.475, 9.253], [0.211, 9.545, 10.369], [5.67, 4.076, 12.259], [2.585, 4.634, 10.851], [0.928, 6.899, 6.969], [2.892, 5.455, 8.547], [7.207, 5.324, 6.031], [5.889, 10.454, 11.296], [1.893, 2.621, 15.864], [4.933, 5.567, 10.224], [10.486, 3.763, 12.499], [10.305, 2.771, 18.499], [1.602, 0.245, 21.916], [10.346, 8.35, 23.926], [6.851, 6.606, 20.276], [6.824, 7.83, 18.577], [3.349, 1.662, 22.399], [2.295, 6.647, 18.233], [10.333, 1.408, 20.259], [6.851, 0.292, 23.87], [3.428, 1.345, 20.227], [10.347, 6.91, 22.402], [7.903, 7.176, 14.003], [5.009, 6.755, 18.484], [8.529, 5.138, 19.817], [5.098, 8.025, 22.112], [0.358, 2.382, 16.353], [1.608, 0.152, 19.818], [5.053, 1.288, 18.245], [5.099, 9.498, 23.501], [8.61, 5.496, 21.916], [3.349, 0.292, 23.872], [8.596, 8.022, 22.114], [3.51, 2.636, 18.257], [3.411, 9.238, 20.293], [8.526, 3.916, 18.025], [6.845, 8.351, 23.929], [5.098, 2.776, 22.109], [6.85, 5.541, 23.871], [5.099, 4.247, 23.499], [1.539, 5.338, 19.764], [6.976, 7.664, 16.534], [10.352, 5.541, 23.876], [3.349, 5.543, 23.874], [3.35, 8.352, 23.926], [8.61, 0.245, 21.916], [1.601, 5.495, 21.917], [10.351, 0.29, 23.874], [10.229, 7.941, 18.492], [10.286, 4.066, 20.135], [8.599, 2.773, 22.114], [3.329, 6.69, 20.328], [10.428, 9.463, 19.901], [0.705, 4.688, 17.992], [1.598, 8.023, 22.115], [8.548, 6.597, 18.403], [1.648, 5.853, 16.494], [3.347, 6.912, 22.401], [6.846, 6.912, 22.402], [1.599, 9.497, 23.501], [5.181, 3.856, 18.12], [6.83, 4.095, 19.964], [2.621, 3.898, 16.622], [5.104, 0.249, 21.916], [10.351, 3.1, 23.923], [8.599, 9.496, 23.501], [6.847, 3.102, 23.925], [1.602, 2.773, 22.112], [1.601, 4.246, 23.501], [8.628, 0.04, 19.748], [3.351, 3.101, 23.926], [6.795, 9.356, 19.926], [5.069, 5.204, 19.741], [6.848, 1.663, 22.4], [10.477, 6.728, 20.156], [8.744, 1.387, 18.238], [8.602, 4.247, 23.5], [5.12, 0.042, 19.838], [6.848, 1.369, 20.145], [6.874, 2.597, 18.257], [10.35, 1.66, 22.399], [5.1, 5.498, 21.915], [3.195, 4.111, 19.684], [8.477, 9.608, 14.933], [3.037, 6.612, 15.156], [1.93, 9.038, 18.392], [5.826, 9.131, 14.468], [9.187, 9.215, 12.548], [7.249, 8.406, 14.961], [3.412, 8.102, 18.942], [8.659, 5.748, 16.078], [8.603, 9.101, 18.24], [0.625, 4.078, 9.708], [4.745, 9.127, 18.22], [3.026, 1.522, 16.211], [6.793, 2.031, 16.368], [5.03, 0.26, 16.041], [8.851, 1.382, 15.347], [3.134, 7.393, 10.419], [3.23, 2.687, 12.118], [1.622, 1.748, 18.532], [0.146, 7.182, 16.673]]}, "structure_after_r2SCAN": {"cell_angstrom": [10.5, 10.5, 29.0], "elements": "O O O O O Si Si O Si Si Si Si O O O O O O Si O O O Si O Si Si O Si Si O O O O O O Si O O O O Si O O O O Si Si Si O O O Si Si Si O O O O O O O Si O O O Si O O Si Si O O Hf O O O Hf Hf O O O O Hf O O Hf O O Hf O Hf O O O Hf O O O O O Hf Hf O O O O O O O Hf O O O O O O O Hf Hf Hf Hf O O O O O Hf O O Hf Hf O O Hf Hf O O Hf Hf O Hf Hf O O O O O O Sr V V Sr O Sr O O O Sr Sr O Sr O O", "tags": "0001110111010010110000111011001110100011000101001010110000100111100011111221121121211121112222111222211222222112111211222111222222121121121112211111111111111111111", "positions_angstrom": [[0.65, 7.372, 8.525], [7.923, 1.244, 8.753], [8.606, 9.774, 5.74], [2.05, 3.341, 13.975], [2.754, 9.964, 10.776], [8.092, 6.297, 9.829], [7.054, 9.508, 6.183], [0.39, 5.197, 14.804], [8.177, 2.835, 9.211], [5.699, 5.608, 11.595], [3.577, 5.791, 7.115], [3.502, 8.655, 11.355], [9.646, 9.429, 8.048], [1.666, 3.479, 5.188], [7.117, 6.27, 11.17], [0.365, 2.667, 7.286], [1.963, 5.763, 12.849], [6.855, 3.098, 10.145], [6.63, 6.561, 6.918], [2.725, 1.775, 6.81], [2.504, 6.864, 6.516], [7.392, 6.573, 8.363], [9.614, 2.499, 11.999], [9.917, 1.213, 12.868], [6.665, 2.838, 11.741], [6.426, 0.661, 8.491], [5.475, 0.476, 9.758], [1.048, 4.571, 13.49], [10.016, 9.482, 6.48], [9.395, 3.806, 5.416], [9.436, 2.525, 10.305], [9.05, 7.646, 10.087], [5.001, 9.235, 11.578], [0.58, 0.2, 6.297], [7.505, 10.161, 11.337], [1.262, 1.297, 7.3], [8.175, 3.65, 7.729], [7.003, 2.709, 5.489], [8.962, 4.974, 9.768], [1.363, 1.647, 11.038], [0.353, 3.848, 6.14], [1.536, 0.612, 8.728], [5.041, 6.431, 7.207], [5.73, 1.489, 12.065], [3.737, 4.37, 6.37], [3.217, 6.715, 13.368], [5.783, 1.675, 5.798], [3.136, 2.977, 5.804], [8.076, 2.919, 12.497], [4.432, 2.27, 5.071], [2.871, 8.205, 12.778], [7.929, 3.869, 6.142], [3.442, 5.735, 10.068], [1.427, 0.249, 10.297], [6.676, 9.743, 7.756], [6.801, 7.912, 6.013], [5.627, 1.62, 7.433], [6.175, 0.134, 5.357], [4.656, 6.324, 12.623], [0.434, 5.36, 6.756], [0.163, 8.031, 6.063], [10.152, 8.485, 9.256], [0.288, 9.514, 10.376], [5.741, 4.083, 12.241], [2.742, 4.524, 10.83], [0.928, 6.899, 6.969], [2.892, 5.455, 8.547], [7.207, 5.324, 6.031], [5.993, 10.483, 11.235], [2.166, 2.842, 15.598], [5.03, 5.494, 10.119], [10.559, 3.868, 12.351], [10.598, 3.052, 18.254], [1.889, 0.586, 21.636], [10.634, 8.692, 23.646], [7.106, 6.946, 19.99], [7.052, 8.182, 18.346], [3.637, 2.003, 22.12], [2.493, 6.956, 17.966], [10.626, 1.715, 19.972], [7.138, 0.633, 23.591], [3.735, 1.695, 19.942], [10.635, 7.252, 22.123], [7.917, 7.5, 13.756], [5.218, 7.083, 18.23], [8.843, 5.467, 19.554], [5.385, 8.366, 21.832], [0.636, 2.627, 16.114], [1.917, 0.432, 19.532], [5.335, 1.619, 17.93], [5.386, 9.839, 23.221], [8.897, 5.838, 21.637], [3.636, 0.634, 23.592], [8.883, 8.364, 21.835], [3.79, 2.974, 18.065], [3.7, 9.581, 20.018], [8.839, 4.228, 17.805], [7.132, 8.692, 23.649], [5.386, 3.117, 21.829], [7.137, 5.882, 23.592], [5.386, 4.589, 23.22], [1.804, 5.664, 19.523], [7.121, 7.827, 16.326], [10.639, 5.883, 23.596], [3.636, 5.884, 23.594], [3.637, 8.694, 23.647], [8.897, 0.586, 21.637], [1.888, 5.836, 21.637], [10.638, 0.632, 23.594], [10.453, 8.232, 18.191], [10.587, 4.374, 19.9], [8.886, 3.115, 21.834], [3.579, 7.046, 20.046], [10.719, 9.774, 19.551], [0.966, 4.948, 17.757], [1.885, 8.364, 21.836], [8.809, 6.921, 18.131], [1.806, 6.077, 16.286], [3.634, 7.254, 22.121], [7.134, 7.253, 22.123], [1.886, 9.839, 23.222], [5.451, 4.198, 17.896], [7.124, 4.446, 19.703], [2.883, 4.084, 16.419], [5.391, 0.59, 21.636], [10.638, 3.442, 23.644], [8.886, 9.838, 23.222], [7.134, 3.443, 23.645], [1.889, 3.115, 21.832], [1.888, 4.588, 23.221], [8.912, 0.357, 19.47], [3.638, 3.442, 23.646], [7.106, 9.705, 19.698], [5.352, 5.54, 19.492], [7.135, 2.005, 22.121], [10.723, 7.041, 19.878], [9.025, 1.688, 17.951], [8.889, 4.588, 23.221], [5.421, 0.385, 19.552], [7.133, 1.714, 19.857], [7.148, 2.962, 18.02], [10.637, 2.001, 22.12], [5.387, 5.839, 21.635], [3.472, 4.455, 19.448], [7.886, 10.057, 14.714], [3.219, 6.621, 14.946], [2.289, 9.372, 18.076], [5.455, 8.976, 14.417], [9.213, 9.329, 12.565], [7.026, 8.564, 14.752], [3.703, 8.409, 18.674], [8.791, 6.013, 15.824], [8.844, 9.427, 17.922], [0.685, 4.152, 9.713], [5.111, 9.443, 17.999], [3.286, 1.704, 15.702], [7.112, 2.507, 16.107], [5.429, 0.679, 15.66], [9.104, 1.527, 15.326], [3.252, 7.35, 10.375], [3.335, 2.531, 12.051], [1.933, 2.005, 18.235], [0.352, 7.481, 16.36]]}, "run_times": ["melt and quench of 2 cells with the learned potential PET-MAD, 64 runs (163 atoms): 2,560 to 5,248 s each on 4 vCPUs (AMD EPYC, Intel Xeon).", "r²SCAN relaxation, 128 runs (163 atoms): 107 to 1,574 s each on 16 vCPUs (AMD EPYC, Intel Xeon).", "HSE06 single point, 4 runs (163 atoms): 439 to 1,027 s each on 16 vCPUs (AMD EPYC, Intel Xeon)."]}